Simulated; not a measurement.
{"formula": "W4Cr3", "space_group": "I4/mmm", "property": "magnetic ground state among collinear orders", "method": {"name": "r²SCAN", "program": "dft", "known_error": "On metals of V to Ni other than oxides and halides in our tests, it told rightly whether a magnet has a net moment or is an antiferromagnet in 82 of 96, made strong magnets' net moments 14% too large on average, and gave moments to 13 of 22 that have no magnetic order. Its competing phases and elements may have used any of our builds. Put on one zero, their energies agreed within 0.13 meV per atom in nine of ten, but about one magnetic run in fifty ended in another state."}, "notes": ["The moments are spins alone, and a site's is that within a sphere whose radius is about 0.4 of its atom's shortest bond.", "A label such as W1 counts that element's sites, in the structure's order.", "The values with spin–orbit coupling rest on a further run, with no atom moved and the spins started along c. All the others leave it out.", "r²SCAN puts the magnetic metals Cr, Fe and Co too low in energy beside many of their compounds, so one that has been made can seem unstable, most of all where that element is among its competing phases.", "Plain r²SCAN's moments in the antiferromagnetic metals that we tested were about right where the measured ones are large, but 1 to 2 μB too high where those are about 2 μB or less. Plain r²SCAN also gives moments, small or large, to many metals that have no magnetic order."], "caution": "Some of these results are doubtful; see the notes after them.", "structure": {"cell": {"a": 3.067, "c": 21.365}, "sites": [["W", "4e", 0, 0, 0.1453], ["W", "4e", 0, 0, 0.4297], ["Cr", "2a", 0, 0, 0], ["Cr", "4e", 0, 0, 0.2847]], "relaxed_in": "r²SCAN", "starting_structure": "a calculated one from the Alexandria database"}, "values": {"magnetic_order": "antiferromagnetic", "kind_of_order_is_decided_in_this_method": true, "net_moment_μB_per_formula_unit": 0.0, "site_moments_μB": {"W1": [0.45, -0.45], "W2": [0.27, -0.27], "Cr1": [0.67, -0.67], "Cr2": [1.79, -1.79]}, "with_spin_orbit": {"sizes_of_spin_moments_μB": {"W": {"from": 0.25, "to": 0.44}, "Cr": {"from": 0.65, "to": 1.8}}}, "without_it_on_the_same_k_points": {"sizes_of_spin_moments_μB": {"W": {"from": 0.27, "to": 0.45}, "Cr": {"from": 0.67, "to": 1.8}}}, "list_of_orders": [{"order": "the ground state's order (spins opposed in all of the Cr2–Cr2 pairs at 2.58 Å and all of the Cr1–Cr2 pairs at 5.09 Å)", "energy_meV_per_magnetic_atom": -26}, {"order": "spins opposed in all of the Cr2–Cr2 pairs at 2.58 Å (1.3 μB on only 2/3 of the Cr)", "energy_meV_per_magnetic_atom": -16.8}, {"order": "no moments", "energy_meV_per_magnetic_atom": 0}]}, "ground_state": {"method": "r²SCAN", "program": "dft", "energy_above_hull_meV_per_atom": 172}, "notes_on_the_results": {"notes": ["By their coarse meshes of k-points, the list's energies can be several meV off.", "Spins are opposed in all of the Cr2–Cr2 pairs at 2.63 Å and in none of the Cr1–Cr1 pairs at 3.07 Å. The spins form alternating (100) layers, 1.5 Å apart.", "This is the lowest state found from 16 collinear starts. The list's distances and energies, per Cr, are from rougher runs with fewer k-points, on the structure relaxed from parallel spins. With the two compared states relaxed and with the full k-points, this state lies 47 meV per Cr below the state without moments."]}}